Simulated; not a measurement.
{"formula": "Nb2GaAl", "space_group": "P2_1/m", "property": "optical response and colour of a metal", "method": {"name": "r²SCAN", "program": "dft", "known_error": "In our tests on 21 metals, its reflectance near 633 nm missed the measured one by 4 percentage points in the median, but by 19 to 28 in copper, TiN and AuAl₂, and in an earlier test by 38 in VN."}, "notes": ["The spectrum is that of independent particles, without local fields or spin–orbit coupling. The free electrons' damping isn't calculated, but taken as 0.1 eV. The transitions between bands are smeared by 0.1 eV, and their lifetimes, which would smooth peaks and dips, are left out.", "A reflectance is a flat surface's at normal incidence, and the colour is that of its mirror reflection in daylight. They and ε are means over polarisations. The film is free-standing and has that mean ε, and the sunlight is AM1.5G. The sphere is far smaller than the wavelength, and a value for a range is a mean over photon energy.", "The lowest plasmon is taken as the first energy at which ε₁ rises through zero with an ε₂ under 2, or under 5 if that zero is sharp. The strongest peak of energy loss can lie far higher. Over 8 eV ε₁ often grazes zero, so the plasmon can be many eV wide, and another zero could have counted. Its energy hasn't been tested against measurement."], "structure": {"cell": {"a": 5.305, "b": 3.791, "c": 7.008, "beta": 109.23}, "sites": [["Nb", "2e", 0.1855, 0.25, 0.4209], ["Nb", "2e", 0.1845, 0.25, 0.9216], ["Ga", "2e", 0.6554, 0.25, 0.7894], ["Al", "2e", 0.6537, 0.25, 0.2877]], "relaxed_in": "r²SCAN", "starting_structure": "a calculated one from the Alexandria database"}, "values": {"unscreened_plasma_energy_of_free_electrons_eV": 3.22, "least_unscreened_plasma_energy_over_polarisations_eV": 2.97, "polarisation_of_plasmon_and_onset": "in the direction in which the crystal conducts best", "lowest_plasmon_eV": 18.24, "interband_onset_eV": null, "reflectance_percent": {"450 nm": 46, "550 nm": 49, "633 nm": 52, "650 nm": 52}, "permittivity_at_633_nm": {"ε1": 2.9, "ε2": 20}, "interband_ε2": {"0.5 eV": 51, "0.75 eV": 44, "1 eV": 34, "1.25 eV": 30, "1.5 eV": 26, "2 eV": 20, "3 eV": 16, "5 eV": 7.2}, "colour_CIELAB": {"L*": 76, "a*": 1, "b*": 3, "C*": 3}, "sunlight_absorbed_by_an_opaque_piece_percent": 45, "daylight_through_a_10_nm_film_percent": 24, "width_of_hyperbolic_range_eV": 0.0, "absorption_of_a_small_sphere_in_water_um2_per_um3": {"400 to 700 nm": 13, "700 to 1350 nm": 4.9}, "mean_interband_ε2_from_800_to_2500_nm": 36}, "ground_state": {"method": "r²SCAN", "program": "dft", "energy_above_hull_meV_per_atom": 80, "magnetic_order": "none"}, "notes_on_the_results": {"notes": ["The free electrons' plasma energy is 3.22 eV (3.4 along b, 3.3 nearly perpendicular to the bc plane and 3.0 at 9° from c). The plasmon is given for light polarised in the direction in which the crystal conducts best. That polarisation's ε₁ first rises through zero at 0.88 eV, but with an ε₂ of 34 that is too damped to count as a plasmon. The lowest zero that is sharp, or has little loss, is the plasmon at 18.24 eV.", "Up to 8 eV, the mean ε₂ of the transitions between bands has a local peak of 11 at 6.6 eV. For light polarised in the direction in which the crystal conducts best, the ε₂ of the transitions between bands is already over 1 at 0.3 eV, the lowest energy that is looked at, so no onset is given. A clear window, in which it stays under 1 just above the plasmon, is looked for only where the plasmon lies under 5 eV.", "At 633 nm, depending on the polarisation, the reflectance runs from 51 to 53%, a contrast of 2 points.", "Between 0.5 and 5 eV, a small sphere of it in water absorbs with its most prominent peak at 4.85 eV, where its cross-section for each volume is 65 μm² per μm³ and ε is −0.86 + 5.4i for the polarisation that absorbs most. The sphere's plasmon needs ε₁ near −3.5 and a small ε₂.", "From 4.90 eV to 5.80 eV, ε₁ is negative for one polarisation and positive for another, and that is the widest of several such stretches. But to count as hyperbolic it has to be larger in size than ε₂ in both, and no such range is 0.05 eV wide. Within that stretch it comes nearest at 5.20 eV, where ε is −2.7 + 8.0i along b and 3.7 + 7.3i along c."]}, "run_times": {"this_property": ["r²SCAN single point with independent-particle optics (8 atoms, 480 k-points, 240-point k-mesh for the optics, 104 bands, k·p interpolation between the k-points): 88 s on 4 vCPUs (AMD EPYC)."]}}